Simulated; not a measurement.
{"material": "amorphous Ta₀.₆Hf₀.₄O₂.₃ on GaAs", "family": "amorphous insulators on silicon, germanium and other cubic channels", "design": {"channel": "GaAs", "host": "Ta", "guest": "Hf", "share": 0.4, "nitrogen": 0}, "what": "one periodic stack of amorphous Ta₀.₆Hf₀.₄O₂.₃ and GaAs(001), with two interfaces", "formula": "Ga48Hf15Ta22As40O97", "method": "A stack is periodic, with two abrupt interfaces on GaAs(001), and has no native oxide, interlayer, hydrogen or fixed charge. Both of the channel's faces end in Ga. The insulator has just enough extra anions to take the electrons of the faces' cut bonds. The insulator was melted and quenched between the faces by the learned potential PET-MAD, with every mass set to 25 u, under restraints that keep the channel whole, its back bonds free of anions, the anions apart and the film unpolarised. Then r²SCAN relaxed it for up to about eight steps at one k-point, with the channel's inner planes held, and lined up the two sides by the potentials at their atoms. The insulator's edges are medians over 6 cells of the glass alone, which PET-MAD quenched and r²SCAN relaxed. They are from PBE0 with 1/ε∞ of exact exchange, in one snapshot of PET-MAD's zero-point and 300 K vibrations. The channel's edges are HSE06's at r²SCAN's lattice, with the valence edge raised as spin–orbit coupling raises r²SCAN's. The code is our DFT code, but for the channel's lattice and spin–orbit shift and the glass's ε∞, which are VASP's.", "check_against_measurements": {"summary": "This method failed its check, against internal photoemission from one group on 12 channels and photoemission from seven groups on silicon. Between channels, a change in the insulator's conduction edge over the channel's valence edge was 0.68 eV off (root mean square), where 0.5 was allowed and predicting no change gives 0.70. A change of insulator was 0.69 eV off for electrons, against 0.64, and 0.87 for holes, against 0.92. Without silica, both were about twice as far off as predicting no change. Against internal photoemission, the conduction edges of insulators other than silica lay 0.5 eV too low on silicon, on average, and 0.5 eV too high on germanium. Barriers for holes were 0.7 eV too high on average, and Al₂O₃'s and HfO₂'s on silicon 0.9 to 2.3 eV too high. Nine of the alloy channels weren't compared, SiGe among them. The channel's gap, which the barrier for electrons subtracts, is unchecked, as are the density, the permittivity and the bonds.", "properties": {}}, "caveats": ["The potential feels no long-range field, and it sets where the ions near the interface end up, and so the interface's dipole. Melting eight pairs again in r²SCAN moved their mean barriers by up to 0.7 eV, and the standard errors leave that out.", "A stack has a gap if r²SCAN gives it over 0.3 eV at its one k-point. The others are averaged in, and the mean is unsound if they are the majority.", "By our own rule, a cell is partly crystallised if its cations' strongest Bragg peak is over half a perfect crystal's. Glassy ones have 0.15 to 0.4 of it, and some lie between.", "The hybrid's gaps of these glasses can miss those of real films by about 2 eV either way. Silica's is 9.9 eV against a measured 8.9 (Afanas'ev and Stesmans, 2000)."], "this_stack": {"electron_barrier_ev": 1.448, "hole_barrier_ev": 2.952, "r2scan_gap_at_one_k_point_ev": 1.741}, "mean_of_all_stacks": {"electron_barrier_ev": 1.316, "hole_barrier_ev": 3.085, "percent_with_a_gap": 100.0}, "partly_crystallised": false, "strongest_bragg_peak_of_the_cations": 0.223, "mean_atom_of_the_channel_faces": {"bonds_to_insulator_anions": 1.938, "bonds_to_insulator_cations": 0.0, "bonds_along_the_face": 0.0, "share_with_under_four_bonds": 0.062}, "largest_force_left_ev_angstrom": 0.629, "quench_ps": 13.8, "structure_from_learned_potential": {"lattice_angstrom": [[11.336, 0.0, 0.0], [0.0, 11.336, 0.0], [0.0, 0.0, 32.345]], "sites_fractional": [["Ga", 0.9708, 0.9805, 0.4358], ["Ga", 0.2704, 0.2773, 0.4456], ["Ga", 0.0384, 0.5327, 0.4272], ["Ga", 0.238, 0.7389, 0.4339], ["Ga", 0.5274, 0.0222, 0.4352], ["Ga", 0.7301, 0.215, 0.4378], ["Ga", 0.4802, 0.4969, 0.4366], ["Ga", 0.7551, 0.7926, 0.4487], ["As", 0.1266, 0.364, 0.3955], ["As", 0.3721, 0.1315, 0.3992], ["As", 0.119, 0.8727, 0.3941], ["As", 0.3752, 0.6284, 0.3895], ["As", 0.6256, 0.3761, 0.3994], ["As", 0.8667, 0.118, 0.391], ["As", 0.6311, 0.8771, 0.3926], ["As", 0.8668, 0.6342, 0.4007], ["Ga", 0.9954, 0.2451, 0.3508], ["Ga", 0.2495, 0.0019, 0.3528], ["Ga", 0.9963, 0.7464, 0.351], ["Ga", 0.2486, 0.4969, 0.3496], ["Ga", 0.4995, 0.253, 0.3529], ["Ga", 0.7496, 0.9975, 0.3476], ["Ga", 0.5038, 0.7531, 0.3495], ["Ga", 0.7507, 0.501, 0.3535], ["As", 0.125, 0.125, 0.3067], ["As", 0.375, 0.375, 0.3067], ["As", 0.125, 0.625, 0.3067], ["As", 0.375, 0.875, 0.3067], ["As", 0.625, 0.125, 0.3067], ["As", 0.875, 0.375, 0.3067], ["As", 0.625, 0.625, 0.3067], ["As", 0.875, 0.875, 0.3067], ["Ga", 0.0, 0.0, 0.2629], ["Ga", 0.25, 0.25, 0.2629], ["Ga", 0.0, 0.5, 0.2629], ["Ga", 0.25, 0.75, 0.2629], ["Ga", 0.5, 0.0, 0.2629], ["Ga", 0.75, 0.25, 0.2629], ["Ga", 0.5, 0.5, 0.2629], ["Ga", 0.75, 0.75, 0.2629], ["As", 0.125, 0.375, 0.2191], ["As", 0.375, 0.125, 0.2191], ["As", 0.125, 0.875, 0.2191], ["As", 0.375, 0.625, 0.2191], ["As", 0.625, 0.375, 0.2191], ["As", 0.875, 0.125, 0.2191], ["As", 0.625, 0.875, 0.2191], ["As", 0.875, 0.625, 0.2191], ["Ga", 0.0, 0.25, 0.1752], ["Ga", 0.25, 0.0, 0.1752], ["Ga", 0.0, 0.75, 0.1752], ["Ga", 0.25, 0.5, 0.1752], ["Ga", 0.5, 0.25, 0.1752], ["Ga", 0.75, 0.0, 0.1752], ["Ga", 0.5, 0.75, 0.1752], ["Ga", 0.75, 0.5, 0.1752], ["As", 0.125, 0.125, 0.1314], ["As", 0.375, 0.375, 0.1314], ["As", 0.125, 0.625, 0.1314], ["As", 0.375, 0.875, 0.1314], ["As", 0.625, 0.125, 0.1314], ["As", 0.875, 0.375, 0.1314], ["As", 0.625, 0.625, 0.1314], ["As", 0.875, 0.875, 0.1314], ["Ga", 0.0001, 0.9972, 0.0889], ["Ga", 0.2486, 0.2563, 0.0861], ["Ga", 0.9945, 0.5003, 0.085], ["Ga", 0.2422, 0.7596, 0.0882], ["Ga", 0.5008, 0.9974, 0.0886], ["Ga", 0.7451, 0.2583, 0.0877], ["Ga", 0.4916, 0.506, 0.0898], ["Ga", 0.748, 0.7554, 0.0857], ["As", 0.129, 0.3877, 0.04], ["As", 0.3785, 0.1223, 0.0471], ["As", 0.1165, 0.8769, 0.0412], ["As", 0.366, 0.6326, 0.0477], ["As", 0.6079, 0.3834, 0.0453], ["As", 0.8769, 0.1276, 0.0493], ["As", 0.6289, 0.8908, 0.0392], ["As", 0.8578, 0.6239, 0.0399], ["Ga", 0.0121, 0.237, 0.0052], ["Ga", 0.2315, 0.0267, 0.0038], ["Ga", 0.9997, 0.7342, 0.9984], ["Ga", 0.2249, 0.5501, 0.9969], ["Ga", 0.4968, 0.2467, 0.001], ["Ga", 0.7324, 0.0583, 0.9998], ["Ga", 0.4947, 0.7533, 0.0064], ["Ga", 0.6965, 0.5262, 0.9982], ["O", 0.3071, 0.1037, 0.7888], ["O", 0.4558, 0.1323, 0.5849], ["O", 0.2387, 0.059, 0.6146], ["O", 0.797, 0.033, 0.9471], ["O", 0.3135, 0.7491, 0.4853], ["O", 0.9824, 0.9147, 0.887], ["O", 0.3992, 0.8013, 0.9626], ["O", 0.5569, 0.1324, 0.6683], ["O", 0.6408, 0.4021, 0.8362], ["O", 0.1366, 0.1671, 0.6848], ["O", 0.6468, 0.1898, 0.9805], ["O", 0.0775, 0.0755, 0.4605], ["Ta", 0.9853, 0.7847, 0.7336], ["O", 0.1121, 0.7064, 0.7029], ["O", 0.4731, 0.8616, 0.5528], ["O", 0.0976, 0.9742, 0.8], ["O", 0.868, 0.11, 0.7211], ["Ta", 0.8251, 0.3474, 0.6205], ["O", 0.7837, 0.1753, 0.7912], ["Ta", 0.7288, 0.1519, 0.6986], ["Hf", 0.8452, 0.682, 0.6338], ["O", 0.2226, 0.2296, 0.4984], ["O", 0.3246, 0.5592, 0.9501], ["Ta", 0.8355, 0.9767, 0.6044], ["O", 0.0184, 0.6955, 0.7794], ["O", 0.3365, 0.005, 0.7123], ["O", 0.0802, 0.1522, 0.5571], ["Ta", 0.6609, 0.2799, 0.7924], ["Ta", 0.4784, 0.7754, 0.5046], ["Ta", 0.4914, 0.3135, 0.8692], ["O", 0.1793, 0.2972, 0.6023], ["Ta", 0.3662, 0.979, 0.5843], ["Ta", 0.4599, 0.6063, 0.9261], ["O", 0.3814, 0.3524, 0.8183], ["O", 0.3689, 0.2292, 0.89], ["Hf", 0.7882, 0.487, 0.7109], ["O", 0.1086, 0.6388, 0.9773], ["O", 0.5409, 0.1998, 0.8256], ["O", 0.9731, 0.1184, 0.8399], ["O", 0.0492, 0.3967, 0.8305], ["O", 0.6364, 0.5588, 0.6939], ["Ta", 0.5992, 0.1486, 0.6109], ["O", 0.6957, 0.683, 0.7649], ["O", 0.6863, 0.8098, 0.9233], ["O", 0.6565, 0.7368, 0.4955], ["O", 0.8315, 0.2361, 0.5684], ["O", 0.1218, 0.3313, 0.9193], ["O", 0.3695, 0.2903, 0.9709], ["Hf", 0.4897, 0.9694, 0.6906], ["O", 0.3111, 0.0165, 0.5313], ["O", 0.2766, 0.2847, 0.7386], ["O", 0.8888, 0.6496, 0.5134], ["Hf", 0.1063, 0.3284, 0.7217], ["O", 0.1494, 0.6467, 0.5447], ["O", 0.4769, 0.5919, 0.4848], ["Ta", 0.2069, 0.5723, 0.6956], ["Ta", 0.675, 0.5611, 0.8111], ["O", 0.4849, 0.8982, 0.4693], ["O", 0.0655, 0.934, 0.7252], ["O", 0.3076, 0.0242, 0.9496], ["O", 0.8428, 0.5473, 0.8109], ["O", 0.5029, 0.9563, 0.8906], ["O", 0.6858, 0.0336, 0.5817], ["Ta", 0.1059, 0.1562, 0.6258], ["O", 0.6536, 0.3034, 0.6105], ["Hf", 0.5255, 0.6344, 0.7303], ["O", 0.3627, 0.595, 0.7124], ["Hf", 0.936, 0.0698, 0.7792], ["O", 0.6486, 0.0125, 0.7255], ["O", 0.7197, 0.4453, 0.5127], ["O", 0.2628, 0.8381, 0.595], ["O", 0.8034, 0.8593, 0.6421], ["O", 0.9463, 0.42, 0.7397], ["O", 0.134, 0.1459, 0.982], ["Hf", 0.0222, 0.2748, 0.8722], ["O", 0.9648, 0.2753, 0.6352], ["O", 0.262, 0.4383, 0.5411], ["O", 0.3465, 0.4192, 0.4603], ["Ta", 0.2584, 0.6802, 0.5862], ["O", 0.6209, 0.1236, 0.4619], ["Hf", 0.298, 0.5619, 0.4999], ["Ta", 0.0984, 0.9933, 0.858], ["O", 0.063, 0.1815, 0.7602], ["O", 0.59, 0.8775, 0.8104], ["O", 0.8486, 0.4567, 0.5771], ["O", 0.3874, 0.6432, 0.5531], ["O", 0.7614, 0.9145, 0.8621], ["O", 0.1557, 0.6033, 0.458], ["O", 0.9132, 0.8086, 0.9586], ["Ta", 0.3677, 0.8992, 0.9156], ["O", 0.8731, 0.6925, 0.702], ["O", 0.7699, 0.1153, 0.645], ["O", 0.7073, 0.4195, 0.7629], ["O", 0.6508, 0.6713, 0.8537], ["O", 0.7568, 0.3197, 0.6873], ["O", 0.8793, 0.8782, 0.4655], ["Ta", 0.8325, 0.8951, 0.9191], ["O", 0.155, 0.4953, 0.7493], ["O", 0.8607, 0.8956, 0.7638], ["O", 0.5401, 0.8132, 0.7207], ["O", 0.5211, 0.5596, 0.7851], ["Hf", 0.0043, 0.5139, 0.7888], ["Hf", 0.1457, 0.0441, 0.514], ["Ta", 0.8497, 0.3437, 0.5261], ["O", 0.1472, 0.1308, 0.8861], ["O", 0.2371, 0.9028, 0.8788], ["Hf", 0.9953, 0.7602, 0.5425], ["O", 0.1456, 0.4299, 0.6743], ["O", 0.4869, 0.4761, 0.8939], ["O", 0.4671, 0.9349, 0.6329], ["Hf", 0.7351, 0.6096, 0.5334], ["O", 0.8356, 0.2604, 0.4774], ["O", 0.6116, 0.2605, 0.9044], ["Hf", 0.6826, 0.8607, 0.7606], ["Ta", 0.6159, 0.8359, 0.8676], ["O", 0.8869, 0.2689, 0.9716], ["O", 0.7244, 0.6631, 0.5906], ["O", 0.8556, 0.2939, 0.8903], ["Hf", 0.1887, 0.0581, 0.7393], ["O", 0.9869, 0.7103, 0.6029], ["O", 0.0167, 0.3824, 0.5234], ["O", 0.4471, 0.7388, 0.8898], ["O", 0.723, 0.4442, 0.95], ["O", 0.8484, 0.5013, 0.6522], ["Hf", 0.2457, 0.2192, 0.9349], ["Ta", 0.3893, 0.2402, 0.7774], ["Ta", 0.1552, 0.3136, 0.5446], ["O", 0.5688, 0.6238, 0.9732], ["O", 0.5486, 0.2405, 0.7494], ["Ta", 0.7562, 0.2898, 0.9369], ["O", 0.0962, 0.8812, 0.5193], ["O", 0.8784, 0.8891, 0.5594], ["O", 0.2498, 0.6086, 0.6376], ["O", 0.9843, 0.0381, 0.6211]]}, "structure_after_r2scan": {"lattice_angstrom": [[11.336, 0.0, 0.0], [0.0, 11.336, 0.0], [0.0, 0.0, 32.345]], "sites_fractional": [["Ga", 0.9699, 0.9809, 0.4354], ["Ga", 0.2701, 0.278, 0.445], ["Ga", 0.0375, 0.5316, 0.4279], ["Ga", 0.2398, 0.7385, 0.4332], ["Ga", 0.5275, 0.0191, 0.4334], ["Ga", 0.7291, 0.2134, 0.4371], ["Ga", 0.4814, 0.496, 0.4354], ["Ga", 0.757, 0.7895, 0.4487], ["As", 0.1257, 0.3649, 0.3952], ["As", 0.3707, 0.1304, 0.3992], ["As", 0.1191, 0.8727, 0.3944], ["As", 0.3756, 0.6281, 0.3887], ["As", 0.6259, 0.3748, 0.399], ["As", 0.8674, 0.1188, 0.3906], ["As", 0.6332, 0.8744, 0.392], ["As", 0.867, 0.6332, 0.4011], ["Ga", 0.9954, 0.2453, 0.3505], ["Ga", 0.249, 0.0018, 0.3526], ["Ga", 0.9964, 0.7465, 0.3512], ["Ga", 0.2481, 0.4969, 0.3495], ["Ga", 0.4989, 0.2518, 0.3529], ["Ga", 0.75, 0.9977, 0.3476], ["Ga", 0.5042, 0.7534, 0.3491], ["Ga", 0.7502, 0.5001, 0.3533], ["As", 0.125, 0.125, 0.3067], ["As", 0.375, 0.375, 0.3067], ["As", 0.125, 0.625, 0.3067], ["As", 0.375, 0.875, 0.3067], ["As", 0.625, 0.125, 0.3067], ["As", 0.875, 0.375, 0.3067], ["As", 0.625, 0.625, 0.3067], ["As", 0.875, 0.875, 0.3067], ["Ga", 0.0, 0.0, 0.2629], ["Ga", 0.25, 0.25, 0.2629], ["Ga", 0.0, 0.5, 0.2629], ["Ga", 0.25, 0.75, 0.2629], ["Ga", 0.5, 0.0, 0.2629], ["Ga", 0.75, 0.25, 0.2629], ["Ga", 0.5, 0.5, 0.2629], ["Ga", 0.75, 0.75, 0.2629], ["As", 0.125, 0.375, 0.2191], ["As", 0.375, 0.125, 0.2191], ["As", 0.125, 0.875, 0.2191], ["As", 0.375, 0.625, 0.2191], ["As", 0.625, 0.375, 0.2191], ["As", 0.875, 0.125, 0.2191], ["As", 0.625, 0.875, 0.2191], ["As", 0.875, 0.625, 0.2191], ["Ga", 0.0, 0.25, 0.1752], ["Ga", 0.25, 0.0, 0.1752], ["Ga", 0.0, 0.75, 0.1752], ["Ga", 0.25, 0.5, 0.1752], ["Ga", 0.5, 0.25, 0.1752], ["Ga", 0.75, 0.0, 0.1752], ["Ga", 0.5, 0.75, 0.1752], ["Ga", 0.75, 0.5, 0.1752], ["As", 0.125, 0.125, 0.1314], ["As", 0.375, 0.375, 0.1314], ["As", 0.125, 0.625, 0.1314], ["As", 0.375, 0.875, 0.1314], ["As", 0.625, 0.125, 0.1314], ["As", 0.875, 0.375, 0.1314], ["As", 0.625, 0.625, 0.1314], ["As", 0.875, 0.875, 0.1314], ["Ga", 0.0044, 0.9926, 0.0887], ["Ga", 0.2523, 0.253, 0.0862], ["Ga", 0.9984, 0.4975, 0.0848], ["Ga", 0.2466, 0.7551, 0.0877], ["Ga", 0.5049, 0.9938, 0.0884], ["Ga", 0.7506, 0.2535, 0.088], ["Ga", 0.4958, 0.502, 0.0894], ["Ga", 0.7512, 0.7529, 0.0855], ["As", 0.1352, 0.3838, 0.0395], ["As", 0.385, 0.1205, 0.0468], ["As", 0.1229, 0.8731, 0.0401], ["As", 0.3707, 0.6265, 0.0466], ["As", 0.6173, 0.38, 0.0456], ["As", 0.883, 0.1236, 0.049], ["As", 0.635, 0.889, 0.0381], ["As", 0.8644, 0.6221, 0.0395], ["Ga", 0.0244, 0.2282, 0.0053], ["Ga", 0.2429, 0.0203, 0.0029], ["Ga", 0.0104, 0.7269, 0.9975], ["Ga", 0.2341, 0.5418, 0.9948], ["Ga", 0.5104, 0.2425, 0.0015], ["Ga", 0.7426, 0.0547, 0.9979], ["Ga", 0.503, 0.7465, 0.0063], ["Ga", 0.7065, 0.5214, 0.9983], ["O", 0.3169, 0.1038, 0.787], ["O", 0.4684, 0.1259, 0.5764], ["O", 0.2477, 0.0617, 0.6118], ["O", 0.8108, 0.0234, 0.946], ["O", 0.3167, 0.7478, 0.4844], ["O", 0.0016, 0.9182, 0.8855], ["O", 0.4124, 0.787, 0.9601], ["O", 0.5368, 0.1406, 0.6711], ["O", 0.6586, 0.3952, 0.833], ["O", 0.1505, 0.169, 0.6848], ["O", 0.6585, 0.1861, 0.9782], ["O", 0.0748, 0.0785, 0.4602], ["Ta", 0.9924, 0.7809, 0.7328], ["O", 0.1182, 0.7004, 0.7017], ["O", 0.4785, 0.8629, 0.5512], ["O", 0.1075, 0.974, 0.7979], ["O", 0.797, 0.1669, 0.7462], ["Ta", 0.8245, 0.3411, 0.6191], ["O", 0.8043, 0.1759, 0.8188], ["Ta", 0.6888, 0.1727, 0.7012], ["Hf", 0.861, 0.6743, 0.635], ["O", 0.2219, 0.2316, 0.4982], ["O", 0.334, 0.5517, 0.9477], ["Ta", 0.8471, 0.9698, 0.615], ["O", 0.0333, 0.7015, 0.7795], ["O", 0.3321, 0.9892, 0.7118], ["O", 0.0818, 0.1549, 0.5579], ["Ta", 0.6914, 0.2665, 0.7924], ["Ta", 0.4835, 0.7717, 0.5033], ["Ta", 0.5111, 0.3082, 0.868], ["O", 0.1842, 0.3004, 0.602], ["Ta", 0.3722, 0.9793, 0.5797], ["Ta", 0.4711, 0.6005, 0.9258], ["O", 0.3914, 0.3453, 0.8201], ["O", 0.3964, 0.2199, 0.8917], ["Hf", 0.8072, 0.4834, 0.7097], ["O", 0.1173, 0.6304, 0.9757], ["O", 0.5543, 0.1973, 0.8208], ["O", 0.0043, 0.124, 0.8401], ["O", 0.0656, 0.3974, 0.8293], ["O", 0.6537, 0.5537, 0.6924], ["Ta", 0.5944, 0.12, 0.6124], ["O", 0.6994, 0.6835, 0.7634], ["O", 0.7025, 0.8019, 0.9212], ["O", 0.6603, 0.7332, 0.4959], ["O", 0.838, 0.2408, 0.5667], ["O", 0.1476, 0.3317, 0.9193], ["O", 0.3849, 0.2894, 0.971], ["Hf", 0.4875, 0.9642, 0.6906], ["O", 0.3087, 0.0122, 0.5285], ["O", 0.2928, 0.2915, 0.74], ["O", 0.895, 0.6558, 0.5149], ["Hf", 0.1229, 0.3277, 0.7228], ["O", 0.1576, 0.652, 0.5437], ["O", 0.4785, 0.5911, 0.4832], ["Ta", 0.2181, 0.5707, 0.6946], ["Ta", 0.6881, 0.5543, 0.8075], ["O", 0.4874, 0.8921, 0.467], ["O", 0.0752, 0.9241, 0.7207], ["O", 0.3247, 0.013, 0.9495], ["O", 0.8566, 0.5499, 0.8062], ["O", 0.5206, 0.9483, 0.89], ["O", 0.7052, 0.0235, 0.5863], ["Ta", 0.1166, 0.1591, 0.6262], ["O", 0.6611, 0.271, 0.6127], ["Hf", 0.5397, 0.6281, 0.7276], ["O", 0.3745, 0.5955, 0.7103], ["Hf", 0.9279, 0.0818, 0.7854], ["O", 0.6327, 0.0114, 0.7266], ["O", 0.732, 0.4557, 0.505], ["O", 0.2804, 0.8354, 0.5969], ["O", 0.8285, 0.8474, 0.6525], ["O", 0.9636, 0.4193, 0.7397], ["O", 0.148, 0.1406, 0.9806], ["Hf", 0.0451, 0.2787, 0.8729], ["O", 0.9659, 0.2718, 0.633], ["O", 0.2606, 0.4416, 0.5404], ["O", 0.3475, 0.419, 0.4591], ["Ta", 0.2669, 0.6778, 0.586], ["O", 0.6187, 0.122, 0.4601], ["Hf", 0.2995, 0.5621, 0.4987], ["Ta", 0.12, 0.9927, 0.8566], ["O", 0.0513, 0.1733, 0.7554], ["O", 0.6032, 0.8751, 0.8093], ["O", 0.8255, 0.4576, 0.5749], ["O", 0.3947, 0.6439, 0.552], ["O", 0.7803, 0.9014, 0.8599], ["O", 0.1575, 0.6028, 0.4568], ["O", 0.9296, 0.7982, 0.9553], ["Ta", 0.3843, 0.891, 0.9141], ["O", 0.8842, 0.6725, 0.7051], ["O", 0.76, 0.0876, 0.6585], ["O", 0.7308, 0.4087, 0.7615], ["O", 0.6615, 0.663, 0.8505], ["O", 0.7591, 0.3219, 0.682], ["O", 0.8745, 0.8835, 0.465], ["Ta", 0.8495, 0.8885, 0.9173], ["O", 0.1703, 0.4978, 0.7494], ["O", 0.8644, 0.9059, 0.7607], ["O", 0.5475, 0.8072, 0.7168], ["O", 0.5364, 0.5437, 0.7806], ["Hf", 0.0217, 0.5167, 0.7884], ["Hf", 0.1416, 0.0472, 0.5137], ["Ta", 0.8513, 0.3474, 0.5235], ["O", 0.1719, 0.1279, 0.8858], ["O", 0.2568, 0.8978, 0.8759], ["Hf", 0.0023, 0.7597, 0.546], ["O", 0.1547, 0.4257, 0.6749], ["O", 0.5044, 0.4682, 0.894], ["O", 0.492, 0.9575, 0.6295], ["Hf", 0.7445, 0.6084, 0.5354], ["O", 0.8348, 0.2549, 0.4773], ["O", 0.6386, 0.2534, 0.8996], ["Hf", 0.6869, 0.8616, 0.7576], ["Ta", 0.6313, 0.8273, 0.8661], ["O", 0.9012, 0.2569, 0.9705], ["O", 0.7393, 0.6699, 0.5925], ["O", 0.882, 0.303, 0.8917], ["Hf", 0.1873, 0.0472, 0.7403], ["O", 0.006, 0.6983, 0.6054], ["O", 0.0174, 0.3879, 0.5228], ["O", 0.4614, 0.7312, 0.8877], ["O", 0.7381, 0.4396, 0.9505], ["O", 0.8646, 0.4948, 0.6505], ["Hf", 0.2654, 0.2145, 0.9352], ["Ta", 0.4057, 0.2375, 0.7778], ["Ta", 0.1552, 0.3159, 0.5443], ["O", 0.5783, 0.6161, 0.9731], ["O", 0.5655, 0.2393, 0.7462], ["Ta", 0.7737, 0.2874, 0.9359], ["O", 0.0923, 0.8856, 0.5205], ["O", 0.89, 0.8817, 0.5698], ["O", 0.2603, 0.6007, 0.6364], ["O", 0.9941, 0.0402, 0.6263]]}, "definitions": "The barrier for holes is the channel's valence edge less the insulator's, and that for electrons is the insulator's conduction edge less the channel's. By our own rule, the glass's valence edge passes over one filled level for every 20 anions, which in oxides usually puts it 0.2 to 0.7 eV under the highest, and with nitrogen can put it further. Its conduction edge passes over up to as many empty levels that are spread over fewer than ten atoms.", "run_times": ["r²SCAN and HSE06 on the channel's crystal in our DFT code (8 atoms): 46 s on 16 vCPUs (Intel Xeon).", "melt, quench and vibrations of the glass with PET-MAD, 6 runs (99 atoms): 2,014 to 2,420 s each on 4 vCPUs (AMD EPYC).", "r²SCAN relaxation of the glass in our DFT code, 6 runs (99 atoms): 110 to 450 s each on 16 vCPUs (AMD EPYC, Intel Xeon).", "levels of the glass in our DFT code, once with HSE06 and twice with dielectric-dependent PBE0, 6 runs (99 atoms): 310 to 580 s each on 16 vCPUs (AMD EPYC, Intel Xeon).", "melt and quench of the insulator on the channel with PET-MAD, 10 runs (222 atoms): 1,087 to 1,449 s each on 16 vCPUs (AMD EPYC).", "r²SCAN relaxation of the stack in our DFT code, 10 runs (222 atoms): 251 to 593 s each on 16 vCPUs (AMD EPYC, Intel Xeon)."]}